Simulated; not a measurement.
{"formula": "Co2PdTe4", "space_group": "Fd-3m", "property": "Bader charges", "method": {"name": "r²SCAN, with Bader's analysis of the density", "program": "our DFT code", "known_error": "In our tests on over 100 crystals, our DFT code's and VASP's mean charges of an element differed by 0.01 e in the median, and by about 0.3 e at most, in perchlorates, where our DFT code's match a calculation with all the electrons."}, "notes": ["A Bader charge is not an oxidation state: in a salt it's usually smaller, and in an alloy it also counts how the atoms share the space.", "Our own script averages the atoms' charges, and gives any maximum of the density on a bond between two like atoms of a non-metal or metalloid to those atoms.", "Electrons between the atoms, as in an electride, count as an atom's unless the density has a maximum there.", "The values leave out spin–orbit coupling."], "values": {"mean_charges_e": {"Co": 0.12, "Pd": -0.24, "Te": 0.0}, "mean_basin_volumes_Å3": {"Co": 12.3, "Pd": 23.4, "Te": 27.1}}, "structure": {"origin_choice": 2, "cell": {"a": 10.772}, "sites": [["Co", "16c", 0, 0, 0], ["Pd", "8b", 0.375, 0.375, 0.375], ["Te", "32e", 0.236, 0.236, 0.236]], "relaxed_in": "r²SCAN", "starting_structure": "a calculated one from the Alexandria database"}, "ground_state": {"method": "r²SCAN", "program": "our DFT code", "energy_above_hull_meV_per_atom": 0, "magnetic_order": "none"}, "run_times": {"this_property": ["Our DFT code, r²SCAN single point with Bader charges (14 atoms, 7×7×7 k-mesh): 31 s on 4 vCPUs (AMD EPYC)."]}}